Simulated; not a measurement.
{"formula": "CuAlTe2", "space_group": "I-42d", "property": "Pockels effect", "method": {"name": "r²SCAN perturbation theory for χ⁽²⁾, the Raman tensors and the Born charges, and r²SCAN+rVV10 finite displacements for the vibrations at Γ, in a clamped cell at 0 K and at low optical frequency", "program": "The DFT code, with our own scripts for combining those by Veithen, Gonze and Ghosez's formula", "known_error": "In our tests on ten bulk crystals with gaps over 1.5 eV in r²SCAN, a main entry was typically 16% from the measured one and 0.6 to 1.3 times it, but three or four times off against films of AlN and GaN, and other entries were rougher."}, "notes": ["r is in Voigt's notation, with x, y and z along a, b and c. Symmetry gives the entries that aren't listed, and all change sign in the inverted crystal.", "Each largest value is over all polarisations of the light and directions of the field. The field's sense, which isn't given, is the one that makes r positive, and its parts' signs follow that.", "A field E changes the refractive index n by −n³rE/2.", "The values leave out spin–orbit coupling.", "The remaining notes are on the crystal's structure and ground state.", "r²SCAN+rVV10 puts Cu's and Ag's filled d levels too high, so such a compound's gap is typically 0.6 to 1.1 eV too narrow, and can close.", "With spin–orbit coupling a gap in r²SCAN+rVV10 is usually too narrow, so it needn't be nearer the real one than the gap without."], "caution": "Some of these results are doubtful; see the notes after them.", "values": {"largest_r_pm_per_V": 2.49, "largest_n3r_pm_per_V": 62.8, "largest_n3r_over_the_permittivity_along_the_field_pm_per_V": 6.25, "of_the_largest_r": {"light_polarised": "at θ = 53° from z and φ = 45° from x", "field": "at θ = 57° from z and φ = 45° from x", "electrons_part_pm_per_V": 2.17, "ions_part_pm_per_V": 0.32, "clamped_permittivity_along_the_field": 10.1, "vibrations_that_give_most": [{"frequency_cm-1": 174, "part_pm_per_V": 0.13, "kinetic_energy": "54% on Cu and 46% on Te"}, {"frequency_cm-1": 170, "part_pm_per_V": 0.12, "kinetic_energy": "55% on Cu and 45% on Te"}, {"frequency_cm-1": 318, "part_pm_per_V": 0.1, "kinetic_energy": "90% on Al"}]}, "r_pm_per_V": {"r41": -2.19, "r63": -2.08}, "electrons_parts_pm_per_V": {"r41": -1.88, "r63": -1.87}, "ions_parts_pm_per_V": {"r41": -0.31, "r63": -0.21}, "refractive_indices_for_light_polarised": {"across c": 2.937, "along c": 2.924}}, "measured": ["Measured: refractive index 3.3 (chalcopyrite)."], "structure": {"cell": {"a": 6.015, "c": 11.953}, "sites": [["Cu", "4a", 0, 0, 0], ["Al", "4b", 0, 0, 0.5], ["Te", "8d", 0.2408, 0.25, 0.125]], "relaxed_in": "r²SCAN+rVV10", "starting_structure": "a calculated one from the Materials Project"}, "ground_state": {"method": "r²SCAN+rVV10", "program": "dft", "energy_above_hull_meV_per_atom": 0, "magnetic_order": "none"}, "notes_on_the_results": {"notes": ["The electrons' response keeps r²SCAN's own gap, which is about 1.7 eV on its k-mesh, though a mesh can miss the band edges. The cell is clamped, as above its acoustic resonances, so the part that a piezoelectric strain adds is left out.", "The product n³r is largest for about the same light and field as r.", "The ratio of n³r to the clamped permittivity along the field is largest for about the same light and field as r.", "The k-points, the basis and the real-space grids leave an error of up to about 30% of the largest entry of χ⁽²⁾ or of the Raman tensors. That is the program's own bound, whose part from the k-points was 2 to 25 times the true error in our tests. Where copper's 3d shell is filled, it lies too high in r²SCAN, which tends to make the gap far too narrow, so the electrons' response may be several times too large."]}, "run_times": {"this_property": ["r²SCAN DFPT Raman tensors and χ⁽²⁾ with their ground state, 2 runs (8 atoms): 14 min (4×4×4 k-mesh, 288-point k-mesh for the field's response in a reduced basis) and 16 min (5×5×5 k-mesh, 6×6×6 k-mesh for the field's response in a reduced basis) on 16 vCPUs (AMD EPYC).", "r²SCAN+rVV10 finite-difference Γ-point phonons with their ground state (8 atoms, 75 k-points): 4.0 min on 16 vCPUs (AMD EPYC).", "r²SCAN DFPT permittivity and Born charges with their ground state (8 atoms, 75 k-points, 288-point k-mesh for the field's response in a reduced basis): 7.4 min on 4 vCPUs (AMD EPYC).", "Together these used 9.6 vCPU-hours."]}}